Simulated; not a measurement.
{"formula": "Sr6In5Sn", "space_group": "Cmmm", "property": "Mössbauer parameters", "of": {"nucleus": "119Sn"}, "method": {"name": "r²SCAN", "program": "dft", "known_error": "In our tests its isomer shifts missed 27 measured ones by 0.12 mm/s on average, and its splittings were typically a quarter off, and too large for tin(II)."}, "notes": ["The parameters are for atoms at rest. Velocities are for the γ ray of 23.87 keV. The splitting has the sign of eQVzz, for the excited level's tabulated quadrupole moment Q of −132 mb (Stone, IAEA, INDC(NDS)-0833, 2021).", "The isomer shift is against CaSnO₃ or SnO₂, from the density at the nucleus by a straight line that is fitted to the measured shifts of 27 sites. How well it ranks similar crystals hasn't been tested.", "Spin–orbit coupling is left out, which can move the gradients at and beside In and Sn. In our tests it moved some heavy elements' by next to nothing, and Bi's in Bi₂Se₃ by over half."], "structure": {"cell": {"a": 5.766, "b": 17.426, "c": 7.956}, "sites": [["Sr", "4k", 0, 0, 0.2557], ["Sr", "8n", 0, 0.3365, 0.2507], ["In", "2b", 0.5, 0, 0], ["In", "4i", 0, 0.1692, 0], ["In", "4j", 0, 0.177, 0.5], ["Sn", "2c", 0.5, 0, 0.5]], "relaxed_in": "r²SCAN", "starting_structure": "a calculated one from the Alexandria database"}, "values": {"sites": {"Sn": {"isomer_shift_mm_per_s": 2.14, "quadrupole_splitting_mm_per_s": -0.42, "Vzz_1e21_V_per_m2": 5.11, "asymmetry": 0.01, "Vzz_axis": "along c"}}}, "ground_state": {"method": "r²SCAN", "program": "dft", "energy_above_hull_meV_per_atom": 62, "magnetic_order": "none"}, "notes_on_the_results": {"notes": ["At Sn, a coarser mesh of k-points changes the quadrupole splitting by 0.05 mm/s.", "By Löwdin's projections, Sn's valence shell holds 1.37 s and 2.93 p electrons, of which the p orbital along the axis of Vzz holds 0.93 electrons, and the two across it 1.00 each on average. These counts move charge from anions to cations, so they compare only between sites with like neighbours, and to about 0.03 electron. In our tests an imbalance of under 0.2 electron followed the gradient poorly. In a few test crystals an s electron was worth about +3.6 mm/s of shift, and a p electron −0.4."]}, "run_times": {"this_property": ["r²SCAN single point with electric field gradients, 2 runs (12 atoms): 12 s (216 k-points) and 17 s (480 k-points) on 16 vCPUs (AMD EPYC).", "r²SCAN single point (12 atoms, 216 k-points): 15 s on 16 vCPUs (AMD EPYC).", "Together these used 12 vCPU-minutes."]}}